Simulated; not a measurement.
{"formula": "SrNiO3", "space_group": "P6_3mc", "property": "effective masses", "method": {"name": "r²SCAN+U without spin–orbit coupling or phonons, as the bare bands' conductivity masses, averaged over each edge's carriers at 300 K", "program": "The DFT code and BoltzTraP2 26.3.1", "known_error": "We have no test on the edges of a gap that may lie between d levels, whose masses depend strongly on the functional and the U."}, "notes": ["A carrier's mass is the harmonic mean over directions.", "The distance to the next band is the least at one k-point, among the states within 0.1 eV of the edge.", "Coordinates of k are in the reciprocal axes of the conventional cell.", "The remaining notes are on the crystal's structure and ground state.", "In a compound of low-spin Fe, Co or Ni without moments, the gap in r²SCAN+U can be too wide as well as too narrow."], "caution": "Some of these results are doubtful; see the notes after them.", "values": {"electron_mass_mₑ": 2.0, "electron_masses_by_direction_mₑ": {"in the ab plane": 2.5, "along c": 1.4}, "electron_density_of_states_mass_mₑ": 6.3, "effective_density_of_conduction_states_at_300_K_per_cm3": 4e+20, "conduction_bottom_at": "near k = (0.5, 0, 0.39)", "distance_to_the_next_conduction_band_eV": 0.0, "hole_mass_mₑ": 1.9, "hole_masses_by_direction_mₑ": {"in the ab plane": 1.6, "along c": 2.9}, "hole_density_of_states_mass_mₑ": 1.9, "effective_density_of_valence_states_at_300_K_per_cm3": 6.7e+19, "valence_top_at": "Γ", "distance_to_the_next_valence_band_eV": 0.29}, "structure": {"cell": {"a": 5.387, "c": 4.766}, "sites": [["Sr", "2b", "1/3", "2/3", 0], ["Ni", "2a", 0, 0, 0.1884], ["O", "6c", 0.1532, 0.8468, 0.4367]], "relaxed_in": "r²SCAN+U (U = 2.4 eV on Ni)", "starting_structure": "a calculated one from the Alexandria database"}, "ground_state": {"method": "r²SCAN+U", "program": "dft", "energy_above_hull_meV_per_atom": 16, "magnetic_order": "none"}, "notes_on_the_results": {"notes": ["The gap of these bands, 1.78 eV, is well under HSE06's with spin–orbit coupling, 3.06, but HSE06 can overstate the gaps of such compounds, so either may be the nearer.", "The remaining notes are on the crystal's structure and ground state.", "The crystal lies 16 meV per atom above another structure of this formula, one from our own calculations in space group Pnma."]}, "run_times": {"this_property": ["r²SCAN+U single point with band energies, 4 runs (10 atoms, 392 k-points): from 12 s (bands at 1 k-point) to 29 s (bands at 112 k-points) on 4 vCPUs (AMD EPYC), summing to 87 s.", "r²SCAN+U single point with band energies, 3 runs (10 atoms, 392 k-points): from 11 s (bands at 184 k-points) to 19 s (bands at 320 k-points) on 16 vCPUs (AMD EPYC), summing to 47 s.", "BoltzTraP2, band interpolation and Boltzmann transport (10 atoms, 10 bands, 402 irreducible k-points): 51 s on 4 vCPUs (AMD EPYC).", "Together these used 22 vCPU-minutes."]}}